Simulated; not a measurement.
{"material": "amorphous SiO₂/largely crystalline HfO₂ with an oxide layer of 75% P and 25% Ta", "family": "dipole layers between amorphous silica and largely crystalline hafnia", "design": {"dopant": "Ta", "codopant": "P", "share": 75}, "added_cations_1e14_per_cm2": {"P": 5.44, "Ta": 1.81}, "method": "Learned potentials made this structure. NEP89 quenched the two films, and PET-MAD relaxed them, and then, with every mass set to 25 u, melted the middle of the stack at 5000 K, held it at 3200 K for 4.5 ps, cooled it to 1400 K in 9 ps and then to 100 K, and relaxed it. r²SCAN at 500 eV (PAW, Γ point, dipole correction) then relaxed it for up to 12 steps, towards 0.12 eV/Å. Atoms tagged 0 stayed where the potentials put them, and those tagged 2 moved as one body. The undoped stacks' and crystalline oxides' values were calculated beforehand in the DFT code, with the same PAW files. A threshold shift is the vacuum step of a blank, which is the same stack with a layer of HfO₂, less this stack's. In trials with P alone, no chain of bonds joined the silica to the hafnia in 3 of 16 cells. The shift of such a cell is that of two separate faces with the oxide between them, and not of a bonded gate stack.", "check_against_measurements": "This method missed its check: for six elements, differences between mean shifts were 0.32 V off, where 0.25 was allowed and predicting no change gives 0.44. That supports a large change's direction, and not its size. The other quantities are unchecked.", "limits": "There is no silicon channel, gate metal or fixed charge, and the layer was put at the interface by hand. The potentials have no explicit long-range electrostatics. PET-MAD's energies favour large dipoles more than r²SCAN's do, so it probably exaggerates differences between layers. The slab's free faces can set its gap. The melt's height is fixed by an assumed volume for each oxide, which the added thickness mostly repeats.", "note": "This is one small glass. Its step scatters from glass to glass by 0.6 to 1.2 V, depending on the layer, so only the mean of many is a prediction. A state's shares are as the DFT code divides it among the atoms, and another division would give other shares.", "zero_of_the_shifts": "The blank only adds HfO₂ to HfO₂, which should shift nothing, yet its vacuum step lies 0.26 ± 0.05 V from that of the stack with no layer, for an unknown cause. So the zero of these shifts is unsure by about that much, and those from the blank were mostly more negative than the measured ones.", "r2SCAN": {"vacuum_step_hafnia_less_silica_eV": -0.419, "slab_gap_eV": 3.476, "highest_filled_state_shares": {"Si": 0.0, "O": 0.94, "Hf": 0.01, "P": 0.04, "Ta": 0.0}, "lowest_empty_state_shares": {"Si": 0.0, "O": 0.38, "Hf": 0.06, "P": 0.01, "Ta": 0.55}, "threshold_shift_V": -0.985, "largest_force_left_eV_per_angstrom": 0.058, "dopants": {"P": {"effective_coordination_number": 3.92, "oxygen_bond_angstrom": 1.539, "share_of_its_oxygens_on_Si": 0.13, "share_of_its_oxygens_on_Hf": 0.52}, "Ta": {"effective_coordination_number": 4.32, "oxygen_bond_angstrom": 1.91, "share_of_its_oxygens_on_Si": 0.0, "share_of_its_oxygens_on_Hf": 0.44}}, "Si_O_Si_bridges": 46, "oxygens_on_one_Si": 4, "O_O_bonds": 0}, "structure_from_the_learned_potentials": {"cell_angstrom": [10.5, 10.5, 30.0], "elements": "Si O Si O O Si Si O Si O O O O Si O Si O O O O Si O Si O O Si Si Si O O O O Si O O Si O O O Si O O O Si O Si O O O O O O O Si Si O O O O O O O Si Si Si O Si O O Si O O O Hf O O O Hf Hf O Hf O O O O O O O O O O Hf O O O Hf O O O Hf O O O O O Hf O O O Hf O Hf O Hf Hf O Hf O O O O O Hf Hf O Hf Hf O O O Hf O Hf Hf O O Hf O O O Hf O Hf Hf O O P O O O O Ta O O O P O O O O P O P O Ta P O O O P O O", "tags": "0000110001101111111110100001111010101101010011010100110011100000000011001221112122121221222111111121221122212212212212111222111122122112212221111111111111111111111111111111", "positions_angstrom": [[4.75, 7.036, 8.521], [2.42, 5.132, 5.775], [0.911, 1.338, 6.04], [9.968, 1.146, 5.271], [8.129, 0.306, 11.776], [7.385, 5.64, 9.212], [4.015, 5.354, 6.153], [6.361, 6.863, 8.731], [9.177, 10.267, 5.704], [10.276, 7.992, 9.804], [5.483, 0.962, 11.712], [8.077, 5.046, 7.874], [1.001, 2.876, 14.092], [4.119, 0.755, 10.844], [6.412, 4.647, 10.09], [0.213, 8.078, 11.39], [3.423, 4.401, 9.94], [9.851, 6.976, 12.223], [4.496, 0.854, 9.269], [2.136, 8.84, 9.161], [1.971, 4.744, 9.212], [4.184, 5.686, 7.762], [2.96, 8.453, 10.506], [8.884, 2.545, 7.986], [4.571, 6.675, 5.365], [6.017, 2.934, 6.128], [1.333, 4.062, 6.369], [6.989, 1.291, 11.224], [1.829, 7.782, 11.491], [7.524, 5.342, 12.434], [3.545, 9.793, 11.176], [9.097, 10.41, 7.344], [10.189, 2.929, 13.17], [2.568, 8.235, 5.384], [3.058, 1.947, 11.189], [8.727, 3.839, 7.013], [10.421, 9.595, 11.859], [7.04, 1.186, 9.606], [7.56, 3.459, 5.923], [9.038, 5.621, 11.838], [10.188, 4.301, 6.376], [7.398, 2.794, 11.67], [1.618, 2.688, 5.534], [0.97, 7.788, 8.737], [1.495, 6.25, 8.934], [9.7, 0.449, 11.358], [4.386, 8.223, 7.461], [10.319, 1.741, 12.09], [6.209, 0.022, 7.38], [9.828, 0.699, 9.766], [0.701, 8.116, 7.202], [10.209, 9.089, 5.184], [1.18, 3.903, 10.428], [2.637, 3.494, 11.062], [6.171, 10.5, 5.75], [0.667, 1.459, 7.64], [8.679, 5.802, 10.234], [5.247, 3.956, 12.382], [4.112, 7.411, 9.985], [5.818, 1.536, 5.289], [7.659, 10.104, 5.174], [1.819, 3.884, 7.89], [4.148, 8.184, 5.838], [5.887, 1.155, 8.49], [1.2, 8.951, 5.898], [4.926, 4.071, 5.735], [9.696, 1.158, 8.23], [5.078, 9.391, 5.249], [9.88, 4.356, 12.446], [6.661, 4.227, 11.632], [1.77, 10.483, 5.91], [5.759, 2.565, 7.699], [5.379, 7.566, 15.604], [4.28, 2.519, 24.402], [0.28, 9.522, 22.813], [4.144, 4.407, 20.723], [3.634, 1.74, 19.63], [5.719, 9.423, 20.605], [6.946, 7.768, 23.299], [1.666, 7.841, 21.188], [4.283, 6.017, 24.401], [3.137, 0.769, 24.823], [1.82, 9.665, 19.207], [5.579, 7.767, 24.771], [0.903, 3.932, 16.62], [0.282, 6.021, 22.813], [5.53, 9.521, 22.815], [6.682, 4.118, 21.183], [0.327, 4.268, 24.768], [8.056, 2.518, 23.01], [8.058, 6.019, 23.008], [2.305, 2.837, 15.584], [6.83, 7.725, 21.115], [9.476, 7.438, 17.817], [1.252, 4.302, 21.117], [5.385, 5.917, 20.715], [5.96, 3.278, 18.762], [1.398, 0.826, 21.253], [8.386, 4.269, 24.821], [0.466, 6.184, 20.594], [5.528, 2.52, 22.815], [3.138, 7.77, 24.823], [2.25, 1.298, 16.644], [4.313, 7.617, 20.564], [0.277, 2.518, 22.81], [9.532, 2.518, 24.398], [3.136, 4.269, 24.826], [7.957, 7.43, 15.359], [5.578, 4.268, 24.771], [9.534, 9.518, 24.401], [6.14, 0.823, 21.115], [9.531, 6.018, 24.398], [0.33, 0.77, 24.77], [7.938, 4.019, 19.52], [1.695, 4.269, 23.297], [2.808, 9.52, 23.011], [3.198, 0.413, 18.237], [5.53, 6.018, 22.814], [6.962, 7.863, 17.542], [1.584, 6.452, 19.024], [9.124, 3.056, 20.681], [8.388, 0.771, 24.826], [4.282, 9.519, 24.4], [6.945, 0.769, 23.3], [9.156, 5.613, 19.931], [0.504, 9.526, 20.718], [8.148, 7.354, 19.32], [6.343, 5.58, 16.405], [2.805, 2.52, 23.012], [2.809, 6.018, 23.011], [5.056, 2.645, 20.696], [5.578, 0.77, 24.772], [1.695, 0.768, 23.296], [2.936, 7.862, 19.095], [4.09, 4.001, 16.547], [8.057, 9.519, 23.017], [1.697, 7.769, 23.297], [4.103, 6.523, 17.961], [8.388, 7.766, 24.825], [0.329, 7.77, 24.769], [6.944, 4.269, 23.297], [4.521, 9.609, 19.03], [9.302, 8.681, 16.419], [0.446, 2.53, 20.673], [2.842, 8.922, 17.098], [2.638, 6.954, 15.665], [4.095, 4.101, 13.39], [7.507, 9.607, 19.477], [9.561, 0.402, 20.111], [4.267, 5.324, 14.236], [0.448, 2.52, 18.591], [4.249, 6.064, 16.206], [9.704, 8.003, 20.498], [6.767, 5.814, 19.25], [2.827, 4.251, 12.504], [8.472, 0.266, 19.01], [9.171, 10.168, 17.775], [9.762, 2.048, 16.428], [8.503, 0.27, 15.247], [2.75, 9.272, 14.556], [6.74, 7.102, 16.235], [9.087, 4.04, 17.724], [2.244, 8.526, 15.707], [8.891, 2.566, 14.156], [5.66, 2.896, 16.987], [8.568, 1.741, 15.434], [0.672, 8.547, 15.805], [7.261, 2.446, 15.943], [3.932, 2.834, 14.215], [10.304, 3.213, 17.402], [4.867, 1.331, 17.09], [7.825, 1.586, 18.727]]}, "structure_after_r2SCAN": {"cell_angstrom": [10.5, 10.5, 30.0], "elements": "Si O Si O O Si Si O Si O O O O Si O Si O O O O Si O Si O O Si Si Si O O O O Si O O Si O O O Si O O O Si O Si O O O O O O O Si Si O O O O O O O Si Si Si O Si O O Si O O O Hf O O O Hf Hf O Hf O O O O O O O O O O Hf O O O Hf O O O Hf O O O O O Hf O O O Hf O Hf O Hf Hf O Hf O O O O O Hf Hf O Hf Hf O O O Hf O Hf Hf O O Hf O O O Hf O Hf Hf O O P O O O O Ta O O O P O O O O P O P O Ta P O O O P O O", "tags": "0000110001101111111110100001111010101101010011010100110011100000000011001221112122121221222111111121221122212212212212111222111122122112212221111111111111111111111111111111", "positions_angstrom": [[4.75, 7.036, 8.521], [2.42, 5.132, 5.775], [0.911, 1.338, 6.04], [9.968, 1.146, 5.271], [8.109, 0.41, 11.798], [7.377, 5.653, 9.205], [4.015, 5.354, 6.153], [6.361, 6.863, 8.731], [9.177, 10.267, 5.704], [10.282, 8.069, 9.789], [5.457, 0.974, 11.724], [8.077, 5.046, 7.874], [0.876, 3.184, 14.102], [4.105, 0.776, 10.848], [6.403, 4.697, 10.116], [0.197, 8.185, 11.378], [3.408, 4.421, 9.942], [9.8, 7.108, 12.198], [4.491, 0.864, 9.27], [2.154, 8.829, 9.135], [1.952, 4.736, 9.219], [4.184, 5.686, 7.762], [2.959, 8.468, 10.497], [8.884, 2.545, 7.986], [4.571, 6.675, 5.365], [6.017, 2.934, 6.128], [1.333, 4.062, 6.369], [6.945, 1.367, 11.248], [1.804, 7.839, 11.481], [7.507, 5.48, 12.42], [3.53, 9.812, 11.16], [9.097, 10.41, 7.344], [10.087, 3.117, 13.163], [2.568, 8.235, 5.384], [3.066, 1.981, 11.212], [8.727, 3.839, 7.013], [10.422, 9.703, 11.845], [7.019, 1.245, 9.627], [7.56, 3.459, 5.923], [9.0, 5.756, 11.795], [10.188, 4.301, 6.376], [7.254, 2.88, 11.736], [1.618, 2.688, 5.534], [0.97, 7.788, 8.737], [1.457, 6.24, 8.945], [9.679, 0.561, 11.391], [4.386, 8.223, 7.461], [10.248, 1.853, 12.169], [6.209, 0.022, 7.38], [9.821, 0.778, 9.788], [0.701, 8.116, 7.202], [10.209, 9.089, 5.184], [1.169, 3.874, 10.413], [2.628, 3.519, 11.076], [6.171, 10.5, 5.75], [0.667, 1.459, 7.64], [8.659, 5.909, 10.195], [5.202, 4.278, 12.499], [4.105, 7.412, 9.982], [5.818, 1.536, 5.289], [7.659, 10.104, 5.174], [1.819, 3.884, 7.89], [4.148, 8.184, 5.838], [5.887, 1.155, 8.49], [1.2, 8.951, 5.898], [4.926, 4.071, 5.735], [9.696, 1.158, 8.23], [5.078, 9.391, 5.249], [9.848, 4.483, 12.32], [6.603, 4.353, 11.687], [1.77, 10.483, 5.91], [5.759, 2.565, 7.699], [5.027, 8.252, 15.505], [3.893, 3.226, 24.39], [-0.107, 10.229, 22.802], [3.812, 5.096, 20.688], [3.313, 2.414, 19.638], [5.372, 10.124, 20.591], [6.559, 8.475, 23.287], [1.282, 8.536, 21.184], [3.896, 6.724, 24.389], [2.75, 1.476, 24.812], [1.495, 10.334, 19.209], [5.192, 8.474, 24.759], [0.583, 4.51, 16.531], [-0.105, 6.728, 22.801], [5.143, 10.228, 22.803], [6.341, 4.834, 21.149], [-0.06, 4.975, 24.756], [7.669, 3.225, 22.998], [7.671, 6.726, 22.996], [2.087, 3.414, 15.637], [6.455, 8.421, 21.102], [9.088, 8.037, 17.734], [0.864, 5.002, 21.102], [5.042, 6.618, 20.704], [5.654, 3.942, 18.7], [1.032, 1.526, 21.231], [7.999, 4.976, 24.809], [0.098, 6.885, 20.584], [5.14, 3.227, 22.803], [2.751, 8.476, 24.811], [1.896, 1.927, 16.708], [3.942, 8.286, 20.499], [-0.11, 3.224, 22.799], [9.145, 3.224, 24.386], [2.749, 4.976, 24.814], [7.605, 8.162, 15.273], [5.191, 4.975, 24.759], [9.148, 10.225, 24.39], [5.813, 1.519, 21.098], [9.144, 6.724, 24.386], [-0.057, 1.477, 24.758], [7.598, 4.757, 19.473], [1.308, 4.976, 23.286], [2.421, 10.227, 22.999], [2.871, 1.075, 18.283], [5.144, 6.725, 22.802], [6.595, 8.594, 17.456], [1.221, 7.122, 19.008], [8.737, 3.743, 20.62], [8.002, 1.478, 24.814], [3.895, 10.226, 24.388], [6.558, 1.476, 23.288], [8.794, 6.327, 19.892], [0.146, 10.224, 20.705], [7.786, 8.064, 19.252], [6.027, 6.303, 16.318], [2.418, 3.227, 23.001], [2.422, 6.725, 22.999], [4.734, 3.35, 20.676], [5.191, 1.477, 24.761], [1.308, 1.475, 23.284], [2.575, 8.515, 19.029], [3.804, 4.669, 16.549], [7.67, 10.226, 23.005], [1.31, 8.476, 23.285], [3.729, 7.198, 17.839], [8.001, 8.473, 24.813], [-0.058, 8.477, 24.757], [6.557, 4.976, 23.285], [4.211, 10.281, 18.991], [8.98, 9.341, 16.377], [0.06, 3.228, 20.675], [2.474, 9.554, 17.06], [2.357, 7.634, 15.512], [3.987, 4.453, 13.435], [7.149, 10.275, 19.453], [9.174, 1.105, 20.138], [3.961, 5.786, 14.124], [0.133, 3.211, 18.591], [3.928, 6.713, 16.111], [9.347, 8.708, 20.423], [6.395, 6.533, 19.201], [2.766, 4.352, 12.476], [8.146, 0.911, 18.989], [8.935, 10.74, 17.848], [9.435, 2.632, 16.466], [8.169, 0.795, 15.361], [2.4, 10.005, 14.533], [6.392, 7.831, 16.148], [8.779, 4.693, 17.678], [1.913, 9.194, 15.649], [8.733, 2.924, 14.113], [5.372, 3.523, 16.929], [8.278, 2.279, 15.455], [0.342, 9.16, 15.739], [6.981, 3.048, 15.836], [3.882, 3.279, 14.396], [9.987, 3.845, 17.372], [4.531, 1.994, 17.074], [7.487, 2.195, 18.6]]}, "run_times": ["melt and quench of 2 cells with the learned potential PET-MAD, 64 runs (172 atoms): 2,113 to 5,304 s each on 4 vCPUs (AMD EPYC, Intel Xeon).", "r²SCAN relaxation, 128 runs (172 atoms): 117 to 1,075 s each on 16 vCPUs (AMD EPYC, Intel Xeon).", "HSE06 single point, 4 runs (172 atoms): 440 to 732 s each on 16 vCPUs (AMD EPYC, Intel Xeon)."]}